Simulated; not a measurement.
{"formula": "Ca2LaAu2", "space_group": "P2_1/m", "property": "relaxed structure and formation energy", "method": {"name": "r²SCAN", "program": "our DFT code", "known_error": "On alloys and other crystals with few anions or none in our tests, it missed measured formation enthalpies by 0.05 eV per atom and volumes by 1.5% on average. Its competing phases and elements may have used any of our builds. Put on one zero, their energies agreed within 0.13 meV per atom in nine of ten, but about one magnetic run in fifty ended in another state."}, "notes": ["A learned potential took the relaxation's first steps, and DFT finished it. No distortion of lower symmetry was looked for, except any that an order of spins or orbitals brings, so the crystal may be unstable against one.", "The values with spin–orbit coupling rest on a further run, with no atom moved. All the others leave it out. In our tests on six compounds, our DFT code and VASP differed by 0.01 eV per atom on average in the coupling's effect on the formation energy.", "The hull is built from a list of measured and predicted phases of these elements, in the same method. Most of those were relaxed by a learned potential and then loosely by DFT, which in a few left the potential's cell as it was.", "In our tests the cohesive energies of 22 transition metals missed by 0.4 eV per atom on average, and a compound carries its elements' errors in proportion.", "The states at the Fermi level are averaged over about 0.1 eV.", "A label such as Ca1 counts that element's sites, in the structure's order.", "The formation energy is relative to fcc Ca, double hcp La and fcc Au.", "Our list of phases has no other structure of this formula, so none was compared."], "values": {"formation_energy_eV_per_atom": -0.683, "energy_above_hull_meV_per_atom": 65, "cohesive_energy_eV_per_atom": 3.67, "band_gap_eV": 0.0, "states_at_fermi_level_per_eV_per_atom": 0.71, "unenhanced_sommerfeld_coefficient_mJ_per_K2_per_mol_of_atoms": 1.67, "density_g_per_cm3": 6.78, "volume_Å3_per_atom": 30.01, "magnetic_order": "none", "formation_energy_with_spin_orbit_eV_per_atom": -0.701, "band_gap_with_spin_orbit_eV": 0.0, "states_at_fermi_level_with_spin_orbit_per_eV_per_atom": 0.71, "dimensions_of_bonding": 3, "is_polar": false, "nearest_neighbours_Å": {"Au–Au": 2.99, "Ca–Au": 3.04, "La–Au": 3.08}, "neighbours": {"Ca1": "5 Au at 3.04 to 3.12 Å, 5 La (1 at 3.77, 2 at 3.83 and 2 at 3.91 Å) and 3 Ca (2 at 3.92 and 1 at 3.95 Å)", "Ca2": "4 Au (2 at 3.07, 1 at 3.08 and 1 at 3.12 Å), 5 Ca (2 at 3.66, 1 at 3.95 and 2 at 3.99 Å) and 1 La at 3.80 Å", "La": "5 Au (1 at 3.08, 2 at 3.12 and 2 at 3.13 Å) and 6 Ca at 3.77 to 3.91 Å", "Au1": "2 Au at 2.99 Å, 4 Ca (1 at 3.04, 1 at 3.09 and 2 at 3.12 Å) and 3 La (1 at 3.08 and 2 at 3.12 Å)", "Au2": "5 Ca (3 at 3.07, 1 at 3.08 and 1 at 3.12 Å) and 2 La at 3.13 Å"}, "lowest_mixture_of_other_formulas": [{"formula": "LaAu", "space_group": "Cmcm", "share_of_atoms": 0.4, "formation_energy_eV_per_atom": -0.9, "structure_is_from": "the Materials Project"}, {"formula": "Ca5Au3", "space_group": "I4/mcm", "share_of_atoms": 0.32, "formation_energy_eV_per_atom": -0.71, "structure_is_from": "the Materials Project"}, {"formula": "Ca5Au2", "space_group": "C2/c", "share_of_atoms": 0.28, "formation_energy_eV_per_atom": -0.573, "structure_is_from": "the Materials Project"}], "energy_above_that_mixture_meV_per_atom": 65}, "structure": {"cell": {"a": 5.762, "b": 4.8, "c": 10.953, "beta": 97.89}, "sites": [["Ca", "2e", 0.1118, 0.25, 0.3791], ["Ca", "2e", 0.2396, 0.25, 0.0343], ["La", "2e", 0.4012, 0.25, 0.7093], ["Au", "2e", 0.641, 0.25, 0.4748], ["Au", "2e", 0.7638, 0.25, 0.1403]], "relaxed_in": "r²SCAN", "before_relaxation": {"source": "a calculated one from the Alexandria database", "space_group": "P2_1/m", "cell": {"a": 5.833, "b": 4.802, "c": 10.989, "beta": 97.5}, "sites": [["Ca", "2e", 0.1139, 0.25, 0.3788], ["Ca", "2e", 0.2437, 0.25, 0.0378], ["La", "2e", 0.3961, 0.25, 0.7091], ["Au", "2e", 0.6421, 0.25, 0.4747], ["Au", "2e", 0.7674, 0.25, 0.1393]]}}, "notes_on_the_results": {"notes": ["No lower state came from starting with parallel spins. The first, coarse run had moments, which died in the relaxation."]}, "run_times": {"relaxation_and_ground_state": ["The learned potential PET-MAD, first guess at the structure, which DFT may not use (10 atoms): 10 s on 4 vCPUs (Intel Xeon).", "Our DFT code, r²SCAN single point, 2 runs (10 atoms): 17 s (120 k-points, light settings) and 31 s (36 k-points, spin-polarised) on 4 vCPUs (Intel Xeon).", "Our DFT code, r²SCAN single point, 3 runs (10 atoms): from 16 s (320 k-points) to 35 s (120 k-points, spin-polarised, light settings) on 16 vCPUs (Intel Xeon), summing to 69 s.", "Our DFT code, r²SCAN relaxation (10 atoms, 128 k-points, spin-polarised, 7 steps): 98 s on 16 vCPUs (Intel Xeon).", "Our DFT code, r²SCAN single point with band energies (10 atoms, 144 k-points, bands at 240 k-points): 29 s on 16 vCPUs (Intel Xeon).", "Our DFT code, r²SCAN single point with density of states (10 atoms, 64 k-points, 512-point k-mesh for the density of states): 12 s on 16 vCPUs (Intel Xeon).", "Our DFT code, r²SCAN+SOC single point with density of states (10 atoms, 64 k-points, 512-point k-mesh for the density of states): 57 s on 16 vCPUs (Intel Xeon).", "Together these used 75 vCPU-minutes."]}}